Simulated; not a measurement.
{"formula": "BaZnNpO5", "space_group": "C2/c", "property": "effective masses", "method": {"name": "r²SCAN without spin–orbit coupling or phonons, as the bare bands' conductivity masses, averaged over each edge's carriers at 300 K", "program": "The DFT code and BoltzTraP2 26.3.1"}, "notes": ["A carrier's mass is the harmonic mean over directions.", "The distance to the next band is the least at one k-point, among the states within 0.1 eV of the edge.", "The moments are held in their order, which a real crystal may have lost at 300 K. Another order, even of nearly the same energy, can halve or double a heavy mass.", "Values are capped at 50 mₑ. A heavier mass is only rough, and the interpolation's noise can make it far too light.", "In reality an actinide's 5f bands are much changed by spin–orbit coupling and by correlation, which are left out, so the figures for any edge that is made of them are only a rough guide.", "Coordinates of k are in the reciprocal axes of the conventional cell.", "The remaining notes are on the crystal's structure and ground state.", "A partly filled 5f shell has several states in r²SCAN, and a calculation can end in one that is up to 0.1 eV per atom above the lowest, with another gap and another ranking of the magnetic orders.", "The ground state's moments on neptunium are the spins alone, without the orbital moments that spin–orbit coupling brings. The real moments on neptunium, and their order, may be quite different, or they may vanish.", "r²SCAN puts the filled 5f levels of neptunium too high and the empty ones too low, so the real gap may be much wider than r²SCAN's, as it was by 1.5 to 2 eV in our tests of three dioxides.", "With spin–orbit coupling a gap in r²SCAN is usually too narrow, so it needn't be nearer the real one than the gap without.", "r²SCAN can choose the wrong magnetic order, or give one to a crystal that really has none."], "caution": "Some of these results are doubtful; see the notes after them.", "structure": {"cell": {"a": 7.244, "b": 9.771, "c": 7.991, "beta": 113.9}, "sites": [["Ba", "4e", 0, 0.333, 0.25], ["Zn", "4e", 0, 0.6912, 0.25], ["Np", "4a", 0, 0, 0], ["O", "4e", 0, 0.0655, 0.25], ["O", "8f", 0.091, 0.1959, 0.5951], ["O", "8f", 0.2077, 0.4398, 0.9074]], "relaxed_in": "r²SCAN", "starting_structure": "a calculated one from the Alexandria database"}, "values": {"electron_mass_mₑ": 3.6, "electron_masses_by_direction_mₑ": {"at 2° from c": 1.7, "along b": 7.8, "at 2° from the normal to the bc plane": 9.0}, "electron_density_of_states_mass_mₑ": 3.9, "effective_density_of_conduction_states_at_300_K_per_cm3": 1.9e+20, "conduction_bottom_at": "Γ", "distance_to_the_next_conduction_band_of_its_spin_eV": 0.03, "hole_mass_mₑ": "over 50", "hole_masses_by_direction_mₑ": {"at 14° from c": "over 50", "at 14° from the normal to the bc plane": "over 50", "along b": "over 50"}, "hole_density_of_states_mass_mₑ": 41, "effective_density_of_valence_states_at_300_K_per_cm3": 6.7e+21, "valence_top_at": "zone-boundary point k = (0, 1, 0.5)", "distance_to_the_next_valence_band_of_its_spin_eV": 0.31}, "ground_state": {"method": "r²SCAN", "program": "dft", "energy_above_hull_meV_per_atom": 69, "magnetic_order": "antiferromagnetic"}, "notes_on_the_results": {"notes": ["The valence band comes within 0.02 eV of its top at Γ too.", "Holes, whose edge lies at the zone-boundary point k = (0, 1, 0.5): 3600 mₑ at 14° from c, 5500 at 14° from the normal to the bc plane and 6300 along b, with a harmonic mean of 4800. Their band comes within 0.02 eV of that edge at Γ, where the gap counts as direct. Their density-of-states mass, with all bands and valleys, is 41.5 mₑ. At the edge's own wavevector, the next band of its spin lies 0.52 eV lower. Among the states within 0.1 eV of the edge, that vertical distance falls to about 0.31 eV.", "HSE06 puts the valence top at zone-boundary point k = (0, 1, 0), so the holes' masses may differ from these.", "The gap of these bands, 1.93 eV, is well under HSE06's, 3.55, so their edges may be other states than the real ones, or have other shapes."], "on_the_method": {"known_error": "We have no test on magnets or on bands as narrow as its electrons' and holes', whose masses depend strongly on the functional, and whose real carriers often hop as small polarons."}}, "run_times": {"this_property": ["r²SCAN single point with band energies, 5 runs (16 atoms, 180 k-points, spin-polarised): from 75 s (bands at 1 k-point) to 2.7 min (bands at 320 k-points) on 16 vCPUs, summing to 9.8 min.", "BoltzTraP2, band interpolation and Boltzmann transport (16 atoms, 14 bands, 389 irreducible k-points): 6 s on 4 vCPUs (AMD EPYC).", "Together these used 2.6 vCPU-hours."]}}